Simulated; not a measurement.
{"formula": "La2PtSn", "space_group": "Amm2", "property": "Bader charges", "method": {"name": "r²SCAN, with Bader's analysis of the density", "program": "our DFT code", "known_error": "In our tests on over 100 crystals, our DFT code's and VASP's mean charges of an element differed by 0.01 e in the median, and by about 0.3 e at most, in perchlorates, where our DFT code's match a calculation with all the electrons."}, "notes": ["Sites are numbered by element in the order of the structure's list, and are given only where an element's atoms differ by 0.05 e or more.", "A Bader charge is not an oxidation state: in a salt it's usually smaller, and in an alloy it also counts how the atoms share the space.", "Our own script averages the atoms' charges, and gives any maximum of the density on a bond between two like atoms of a non-metal or metalloid to those atoms.", "Electrons between the atoms, as in an electride, count as an atom's unless the density has a maximum there.", "The values leave out spin–orbit coupling."], "values": {"mean_charges_e": {"La": 1.45, "Pt": -1.68, "Sn": -1.22}, "charges_of_unlike_sites_e": {"La1": 1.39, "La2": 1.51}, "mean_basin_volumes_Å3": {"La": 24.4, "Pt": 33.2, "Sn": 33.8}}, "structure": {"cell": {"a": 4.476, "b": 4.382, "c": 11.796}, "sites": [["La", "2a", 0, 0, 0], ["La", "2b", 0.5, 0, 0.284], ["Pt", "2a", 0, 0, 0.7406], ["Sn", "2b", 0.5, 0, 0.5744]], "relaxed_in": "r²SCAN", "starting_structure": "a calculated one from the Open Quantum Materials Database"}, "ground_state": {"method": "r²SCAN", "program": "our DFT code", "energy_above_hull_meV_per_atom": 67, "magnetic_order": "none"}, "run_times": {"this_property": ["Our DFT code, r²SCAN single point with Bader charges (4 atoms, 1,920 k-points): 68 s on 4 vCPUs (Intel Xeon)."]}}